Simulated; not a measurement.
{"formula": "Li2HgMnCl6", "space_group": "R3", "property": "band gap", "method": {"name": "HSE06, without phonons or spin–orbit coupling, but for the values that name the coupling", "program": "dft", "known_error": "We have no test on such magnets, and in our tests on 44 magnetic insulators of 3d metals HSE06 missed the measured gap by 0.7 eV on average."}, "notes": ["Whether the gap is direct is judged in the zone of the magnetic cell, which is twice as large as the crystal's primitive cell and folds its bands.", "Excitations within a partly filled d shell can absorb light far below this gap.", "That is with the moments along c, and is only an estimate, since a magnet's band edges may be other states in the two methods.", "The remaining notes are on the crystal's structure and ground state.", "r²SCAN+U can choose the wrong magnetic order, or give one to a crystal that really has none."], "structure": {"cell": {"a": 6.467, "c": 17.67}, "sites": [["Li", "3a", 0, 0, 0], ["Li", "3a", 0, 0, 0.4893], ["Hg", "3a", 0, 0, 0.1975], ["Mn", "3a", 0, 0, 0.6889], ["Cl", "9b", 0.0137, 0.6665, 0.7559], ["Cl", "9b", 0.0215, 0.3155, 0.5923]], "relaxed_in": "r²SCAN+U (U = 1.7 eV on Mn)", "starting_structure": "a calculated one from the Alexandria database"}, "values": {"band_gap_eV": 3.24, "gap_type": "direct", "least_direct_gap_eV": 3.24, "band_gap_with_spin_orbit_eV": 3.23, "sizes_of_the_largest_moments_within_atomic_spheres_μB": {"Mn": 4.48}}, "ground_state": {"method": "r²SCAN+U", "program": "dft", "energy_above_hull_meV_per_atom": 32, "band_gap_eV": 2.47, "band_gap_with_spin_orbit_eV": 2.46, "magnetic_order": "antiferromagnetic"}, "notes_on_the_results": {"notes": ["The gap with spin–orbit coupling is HSE06's, less the 0.01 eV that the coupling takes from the gap in r²SCAN+U on this structure."]}, "run_times": {"this_property": ["HSE06 single point with band energies (20 atoms, 18 k-points, bands at 8 k-points, spin-polarised): 98 s on 16 vCPUs (Intel Xeon)."]}}